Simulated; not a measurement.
{"material": "Ag(111) on SiC(10−10) (4H structure)", "family": "metal films on covalent crystals", "design": {"metal": "Ag(111)", "substrate": "4H-SiC(10-10)"}, "interface": "Ag(111) on SiC(10−10) (4H structure)", "metal_structure": "fcc", "model": "A clean film on a clean face, at 0 K. It is strained to a common cell with at least six of its atoms to a layer, and never to a smaller one or a multiple of that, even where the two lattices match, so it usually meets the face at many different sites. The work of adhesion is the work to part them, or twice the metal's surface energy if that is less. The contact angle follows from it by the Young–Dupré equation.", "method": "r²SCAN+rVV10 with PAW at 450 eV, in the DFT code. The learned potential PET-MAD searched for the face's reconstruction and the film's placing, and DFT relaxed the lowest that it found, with the ceramic's lower half held and the film's outer layers rigid. There is no dipole correction. Each material's crystal and surface energy, and an insulator's band edges, were calculated once beforehand, and aren't among this design's timed runs.", "check_against_measurements": {"summary": "This method failed its check. The work of adhesion was compared with published wetting, mostly read at second hand. Nearly all is of liquid drops, whose works were divided by 0.78, the median ratio of the liquids' measured tensions to the calculated surface energies. On 27 pairs, changes were 0.65 J/m² off, where 0.45 was allowed and predicting none gives 0.61, and the values were 0.7 J/m² too high on average, perhaps because the measured faces were oxidised. Changes of metal on one crystal were 0.44 off, against 0.70, and changes of crystal 0.92, against 0.36. The angle was not scored, and the height and the barrier are unchecked. Only six of the listed crystals were compared, and no film of Sb, Bi or a compound.", "properties": {}}, "work_of_adhesion_J_per_m2": 2.05, "work_to_part_J_per_m2": 2.05, "work_to_part_before_sides_relax_J_per_m2": 2.62, "work_to_part_by_PET_MAD_J_per_m2": 1.77, "given_back_as_sides_relax_J_per_m2": {"film": 0.23, "ceramic": 0.34}, "contact_angle_degrees": 49, "metal_surface_energy_J_per_m2": 1.24, "ceramic_surface_energy_mean_of_both_faces_J_per_m2": 3.38, "first_layer_above_highest_ceramic_atom_angstrom": 1.83, "first_layer_to_nearest_ceramic_atom": {"Ag–Si": {"least_angstrom": 2.4, "mean_angstrom": 2.78, "film_atoms": 17, "film_atoms_near_the_least": 10, "near_means_within_angstrom": 0.35}, "Ag–C": {"least_angstrom": 2.22, "mean_angstrom": 2.73, "film_atoms": 17, "film_atoms_near_the_least": 8, "near_means_within_angstrom": 0.35}}, "in_the_top_angstrom_of_a_cell_of_the_bare_face": "3 C and 3 Si", "area_angstrom2": 123.8, "film_principal_strains": [0.0442, -0.0302], "angle_as_laid_between_film_shortest_in_plane_bond_and_face_shortest_repeat_degrees": 25.1, "k_mesh": [3, 2, 1], "electron_barrier_with_HSE06_edges_eV": 1.78, "ceramic_HSE06_gap_on_its_mesh_eV": 3.14, "barrier_range_over_the_middle_atoms_eV": 0.75, "barrier_definition": "The bulk's HSE06 conduction edge, lined up on the electrostatic potential at the slab's middle atoms, less the slab's r²SCAN+rVV10 Fermi level. The range is the span of those atoms' line-ups. That span is between single sites of a thin, relaxed slab, and isn't the mean's error. In 173 test designs the innermost atoms alone moved the mean by at most about 0.25 eV.", "bulk_HSE06_and_r2SCAN_edges_seconds_on_16_CPUs": 20, "crystals": ["SiC is indexed in P63mc, with a = 3.075 Å, c = 10.067 Å, as DFT relaxed it. It started from the Materials Project's entry mp-11714, which PET-MAD relaxed first."], "structure_relaxed_by_PET_MAD": {"cell_angstrom": [[3.075, 10.067, 0.0], [-12.299, 0.0, 0.0], [0.0, 0.0, 29.597]], "elements": ["Si", "Si", "Si", "Si", "C", "C", "C", "C", "Si", "Si", "Si", "Si", "Si", "Si", "Si", "Si", "C", "C", "C", "C", "C", "C", "C", "C", "Si", "Si", "Si", "Si", "C", "C", "C", "C", "Si", "Si", "Si", "Si", "C", "C", "C", "C", "Si", "Si", "Si", "Si", "Si", "Si", "Si", "Si", "C", "C", "C", "C", "C", "C", "C", "C", "Si", "Si", "Si", "Si", "C", "C", "C", "C", "Si", "Si", "Si", "Si", "C", "C", "C", "C", "Si", "Si", "Si", "Si", "Si", "Si", "Si", "Si", "C", "C", "C", "C", "C", "C", "C", "C", "Si", "Si", "Si", "Si", "C", "C", "C", "C", "Si", "Si", "Si", "Si", "C", "C", "C", "C", "Si", "Si", "Si", "Si", "Si", "Si", "Si", "Si", "C", "C", "C", "C", "C", "C", "C", "C", "Si", "Si", "Si", "Si", "C", "C", "C", "C", "Ag", "Ag", "Ag", "Ag", "Ag", "Ag", "Ag", "Ag", "Ag", "Ag", "Ag", "Ag", "Ag", "Ag", "Ag", "Ag", "Ag", "Ag", "Ag", "Ag", "Ag", "Ag", "Ag", "Ag", "Ag", "Ag", "Ag", "Ag", "Ag", "Ag", "Ag", "Ag", "Ag", "Ag", "Ag", "Ag", "Ag", "Ag", "Ag", "Ag", "Ag", "Ag", "Ag", "Ag", "Ag", "Ag", "Ag", "Ag", "Ag", "Ag", "Ag", "Ag", "Ag", "Ag", "Ag", "Ag", "Ag", "Ag", "Ag", "Ag", "Ag", "Ag", "Ag", "Ag", "Ag", "Ag", "Ag", "Ag"], "positions_angstrom": [[-7.687, 7.661, 5.551], [-4.612, 7.661, 5.551], [-1.537, 7.661, 5.551], [1.537, 7.661, 5.551], [-7.687, 9.376, 5.5], [-4.612, 9.376, 5.5], [-1.537, 9.376, 5.5], [1.537, 9.376, 5.5], [-9.224, 0.084, 6.136], [-6.15, 0.084, 6.136], [-3.075, 0.084, 6.136], [-0.0, 0.084, 6.136], [-9.224, 4.964, 6.415], [-6.149, 4.964, 6.415], [-3.074, 4.964, 6.415], [0.0, 4.964, 6.415], [-9.224, 1.916, 6.32], [-6.149, 1.916, 6.32], [-3.074, 1.916, 6.32], [0.0, 1.916, 6.32], [-9.224, 6.797, 6.117], [-6.149, 6.797, 6.117], [-3.075, 6.797, 6.117], [0.0, 6.797, 6.117], [-7.686, 2.467, 7.105], [-4.612, 2.467, 7.105], [-1.537, 2.467, 7.105], [-10.761, 2.467, 7.105], [-7.687, 4.372, 7.177], [-4.612, 4.372, 7.177], [-1.537, 4.372, 7.177], [-10.761, 4.372, 7.177], [-9.224, 7.592, 8.034], [-6.149, 7.592, 8.034], [-3.075, 7.592, 8.034], [-0.0, 7.592, 8.034], [-9.224, 9.459, 8.021], [-6.149, 9.459, 8.021], [-3.075, 9.459, 8.021], [0.0, 9.459, 8.021], [-7.687, 0.012, 8.9], [-4.612, 0.012, 8.9], [-1.537, 0.012, 8.9], [-10.762, 0.012, 8.9], [-7.687, 5.043, 8.969], [-4.612, 5.043, 8.969], [-1.537, 5.043, 8.969], [1.537, 5.043, 8.969], [-7.687, 1.894, 8.959], [-4.612, 1.894, 8.959], [-1.537, 1.894, 8.959], [-10.762, 1.894, 8.959], [-7.687, 6.922, 8.884], [-4.612, 6.922, 8.884], [-1.537, 6.922, 8.884], [1.537, 6.922, 8.884], [-9.224, 2.517, 9.816], [-6.149, 2.517, 9.816], [-3.075, 2.517, 9.816], [0.0, 2.517, 9.816], [-9.224, 4.41, 9.816], [-6.149, 4.41, 9.816], [-3.075, 4.41, 9.816], [-0.0, 4.41, 9.816], [-7.685, 7.57, 10.719], [-4.61, 7.569, 10.729], [-1.538, 7.57, 10.726], [1.539, 7.571, 10.721], [-7.685, 9.452, 10.705], [-4.612, 9.451, 10.71], [-1.539, 9.452, 10.708], [1.538, 9.453, 10.704], [-9.224, -0.001, 11.601], [-6.15, -0.002, 11.604], [-3.076, 0.002, 11.595], [0.002, 0.003, 11.592], [-9.224, 5.055, 11.607], [-6.15, 5.055, 11.608], [-3.075, 5.056, 11.61], [-0.001, 5.056, 11.611], [-9.227, 1.89, 11.594], [-6.151, 1.887, 11.59], [-3.071, 1.891, 11.593], [0.004, 1.893, 11.595], [-9.221, 6.936, 11.593], [-6.152, 6.936, 11.597], [-3.072, 6.938, 11.613], [0.003, 6.937, 11.595], [-7.689, 2.538, 12.436], [-4.615, 2.546, 12.427], [-1.532, 2.542, 12.439], [-10.76, 2.546, 12.448], [-7.689, 4.416, 12.46], [-4.61, 4.426, 12.464], [-1.54, 4.42, 12.47], [-10.76, 4.432, 12.478], [-6.153, 7.534, 13.455], [-3.072, 7.538, 13.486], [-0.001, 7.542, 13.447], [-9.215, 7.539, 13.447], [-6.152, 9.434, 13.403], [-3.076, 9.436, 13.419], [-0.004, 9.438, 13.394], [-9.22, 9.438, 13.387], [-4.62, 10.055, 14.286], [-1.532, 10.061, 14.289], [1.538, 10.046, 14.265], [-7.69, 10.049, 14.277], [-7.686, 5.067, 14.273], [-4.62, 5.078, 14.287], [-1.534, 5.074, 14.289], [1.536, 5.09, 14.3], [-7.687, 1.866, 14.217], [-4.615, 1.867, 14.191], [-1.531, 1.859, 14.23], [-10.76, 1.862, 14.226], [-7.689, 6.904, 14.267], [-4.622, 6.925, 14.284], [-1.522, 6.915, 14.283], [1.544, 6.946, 14.278], [-9.222, 2.567, 14.999], [-6.143, 2.578, 14.977], [-3.083, 2.568, 14.946], [0.007, 2.577, 15.008], [-9.221, 4.382, 15.061], [-6.153, 4.374, 15.023], [-3.078, 4.378, 15.062], [0.001, 4.38, 15.037], [-9.86, 14.259, 17.203], [-10.172, 11.125, 17.002], [-10.449, 8.293, 16.28], [-7.384, 15.54, 17.012], [-12.474, 13.072, 17.316], [-12.733, 10.168, 16.838], [-9.996, 17.321, 16.509], [-14.972, 14.891, 17.164], [-15.061, 11.879, 17.291], [-15.216, 9.09, 16.644], [-12.332, 15.899, 16.958], [-17.498, 13.693, 17.203], [-17.573, 10.632, 16.901], [-14.487, 17.77, 16.42], [-7.649, 12.31, 17.228], [-20.123, 9.489, 16.799], [-17.149, 16.813, 16.619], [-9.08, 15.818, 19.352], [-9.33, 12.684, 19.445], [-9.422, 9.703, 19.334], [-6.514, 16.95, 19.234], [-11.598, 14.579, 19.462], [-11.815, 11.452, 19.417], [-11.943, 8.557, 19.112], [-13.964, 16.334, 19.323], [-14.187, 13.38, 19.493], [-14.318, 10.278, 19.417], [-11.425, 17.497, 19.158], [-16.563, 15.17, 19.422], [-16.758, 12.142, 19.445], [-16.836, 9.138, 19.235], [-19.132, 13.97, 19.457], [-19.197, 10.842, 19.425], [-16.265, 18.029, 19.15], [-8.241, 17.148, 21.744], [-8.422, 14.187, 21.744], [-8.603, 11.226, 21.744], [-8.784, 8.266, 21.744], [-10.773, 15.964, 21.744], [-10.954, 13.003, 21.744], [-11.135, 10.042, 21.744], [-13.124, 17.74, 21.744], [-13.305, 14.779, 21.744], [-13.486, 11.819, 21.744], [-13.667, 8.858, 21.744], [-15.656, 16.556, 21.744], [-15.837, 13.595, 21.744], [-16.018, 10.634, 21.744], [-18.188, 15.372, 21.744], [-18.369, 12.411, 21.744], [-18.55, 9.45, 21.744], [-10.05, 14.385, 24.097], [-10.23, 11.424, 24.097], [-10.411, 8.463, 24.097], [-7.517, 15.569, 24.097], [-12.582, 13.2, 24.097], [-12.762, 10.24, 24.097], [-9.869, 17.345, 24.097], [-14.933, 14.977, 24.097], [-15.114, 12.016, 24.097], [-15.295, 9.055, 24.097], [-12.401, 16.161, 24.097], [-17.465, 13.792, 24.097], [-17.646, 10.832, 24.097], [-14.752, 17.938, 24.097], [-7.698, 12.608, 24.097], [-20.178, 9.647, 24.097], [-17.284, 16.753, 24.097]]}, "structure_relaxed_by_DFT": {"cell_angstrom": [[3.075, 10.067, 0.0], [-12.299, 0.0, 0.0], [0.0, 0.0, 29.597]], "elements": ["Si", "Si", "Si", "Si", "C", "C", "C", "C", "Si", "Si", "Si", "Si", "Si", "Si", "Si", "Si", "C", "C", "C", "C", "C", "C", "C", "C", "Si", "Si", "Si", "Si", "C", "C", "C", "C", "Si", "Si", "Si", "Si", "C", "C", "C", "C", "Si", "Si", "Si", "Si", "Si", "Si", "Si", "Si", "C", "C", "C", "C", "C", "C", "C", "C", "Si", "Si", "Si", "Si", "C", "C", "C", "C", "Si", "Si", "Si", "Si", "C", "C", "C", "C", "Si", "Si", "Si", "Si", "Si", "Si", "Si", "Si", "C", "C", "C", "C", "C", "C", "C", "C", "Si", "Si", "Si", "Si", "C", "C", "C", "C", "Si", "Si", "Si", "Si", "C", "C", "C", "C", "Si", "Si", "Si", "Si", "Si", "Si", "Si", "Si", "C", "C", "C", "C", "C", "C", "C", "C", "Si", "Si", "Si", "Si", "C", "C", "C", "C", "Ag", "Ag", "Ag", "Ag", "Ag", "Ag", "Ag", "Ag", "Ag", "Ag", "Ag", "Ag", "Ag", "Ag", "Ag", "Ag", "Ag", "Ag", "Ag", "Ag", "Ag", "Ag", "Ag", "Ag", "Ag", "Ag", "Ag", "Ag", "Ag", "Ag", "Ag", "Ag", "Ag", "Ag", "Ag", "Ag", "Ag", "Ag", "Ag", "Ag", "Ag", "Ag", "Ag", "Ag", "Ag", "Ag", "Ag", "Ag", "Ag", "Ag", "Ag", "Ag", "Ag", "Ag", "Ag", "Ag", "Ag", "Ag", "Ag", "Ag", "Ag", "Ag", "Ag", "Ag", "Ag", "Ag", "Ag", "Ag"], "positions_angstrom": [[-7.687, 7.661, 5.551], [-4.612, 7.661, 5.551], [-1.537, 7.661, 5.551], [1.537, 7.661, 5.551], [-7.687, 9.376, 5.5], [-4.612, 9.376, 5.5], [-1.537, 9.376, 5.5], [1.537, 9.376, 5.5], [-9.224, 0.084, 6.136], [-6.15, 0.084, 6.136], [-3.075, 0.084, 6.136], [-0.0, 0.084, 6.136], [-9.224, 4.964, 6.415], [-6.149, 4.964, 6.415], [-3.074, 4.964, 6.415], [0.0, 4.964, 6.415], [-9.224, 1.916, 6.32], [-6.149, 1.916, 6.32], [-3.074, 1.916, 6.32], [0.0, 1.916, 6.32], [-9.224, 6.797, 6.117], [-6.149, 6.797, 6.117], [-3.075, 6.797, 6.117], [0.0, 6.797, 6.117], [-7.686, 2.467, 7.105], [-4.612, 2.467, 7.105], [-1.537, 2.467, 7.105], [-10.761, 2.467, 7.105], [-7.687, 4.372, 7.177], [-4.612, 4.372, 7.177], [-1.537, 4.372, 7.177], [-10.761, 4.372, 7.177], [-9.224, 7.592, 8.034], [-6.149, 7.592, 8.034], [-3.075, 7.592, 8.034], [0.0, 7.592, 8.034], [-9.224, 9.459, 8.021], [-6.149, 9.459, 8.021], [-3.075, 9.459, 8.021], [0.0, 9.459, 8.021], [-7.687, 0.012, 8.9], [-4.612, 0.012, 8.9], [-1.537, 0.012, 8.9], [-10.762, 0.012, 8.9], [-7.687, 5.043, 8.969], [-4.612, 5.043, 8.969], [-1.537, 5.043, 8.969], [1.537, 5.043, 8.969], [-7.687, 1.894, 8.959], [-4.612, 1.894, 8.959], [-1.537, 1.894, 8.959], [-10.762, 1.894, 8.959], [-7.687, 6.922, 8.884], [-4.612, 6.922, 8.884], [-1.537, 6.922, 8.884], [1.537, 6.922, 8.884], [-9.224, 2.517, 9.816], [-6.149, 2.517, 9.816], [-3.075, 2.517, 9.816], [0.0, 2.517, 9.816], [-9.224, 4.41, 9.816], [-6.149, 4.41, 9.816], [-3.075, 4.41, 9.816], [0.0, 4.41, 9.816], [-7.685, 7.566, 10.709], [-4.61, 7.565, 10.718], [-1.538, 7.566, 10.716], [1.539, 7.568, 10.71], [-7.684, 9.447, 10.701], [-4.61, 9.447, 10.71], [-1.54, 9.447, 10.707], [1.538, 9.449, 10.704], [-9.225, -0.003, 11.593], [-6.148, -0.003, 11.601], [-3.077, -0.002, 11.591], [0.005, 0.001, 11.585], [-9.224, 5.054, 11.595], [-6.148, 5.049, 11.598], [-3.072, 5.051, 11.6], [-0.0, 5.052, 11.601], [-9.228, 1.886, 11.594], [-6.151, 1.884, 11.592], [-3.072, 1.884, 11.592], [0.005, 1.889, 11.593], [-9.222, 6.932, 11.582], [-6.152, 6.929, 11.585], [-3.072, 6.931, 11.603], [0.002, 6.931, 11.584], [-7.69, 2.531, 12.433], [-4.612, 2.536, 12.43], [-1.531, 2.531, 12.435], [-10.76, 2.545, 12.443], [-7.691, 4.41, 12.448], [-4.607, 4.417, 12.455], [-1.538, 4.41, 12.46], [-10.758, 4.429, 12.467], [-6.153, 7.529, 13.428], [-3.07, 7.532, 13.462], [-0.002, 7.535, 13.422], [-9.216, 7.539, 13.421], [-6.15, 9.425, 13.39], [-3.072, 9.426, 13.413], [-0.006, 9.427, 13.383], [-9.216, 9.432, 13.372], [-4.62, 10.036, 14.278], [-1.527, 10.045, 14.295], [1.539, 10.021, 14.257], [-7.686, 10.039, 14.268], [-7.691, 5.066, 14.246], [-4.615, 5.071, 14.265], [-1.534, 5.065, 14.268], [1.539, 5.083, 14.278], [-7.69, 1.85, 14.215], [-4.615, 1.855, 14.201], [-1.532, 1.839, 14.221], [-10.761, 1.858, 14.22], [-7.692, 6.902, 14.244], [-4.622, 6.916, 14.261], [-1.521, 6.902, 14.262], [1.545, 6.942, 14.261], [-9.224, 2.557, 14.991], [-6.151, 2.572, 14.966], [-3.078, 2.552, 14.94], [0.004, 2.559, 15.003], [-9.218, 4.372, 15.032], [-6.155, 4.365, 14.967], [-3.078, 4.363, 15.036], [0.001, 4.363, 14.996], [-9.786, 14.256, 17.161], [-10.16, 11.122, 17.0], [-10.479, 8.323, 16.228], [-7.364, 15.632, 16.966], [-12.432, 13.085, 17.294], [-12.712, 10.175, 16.787], [-10.007, 17.298, 16.496], [-14.966, 14.845, 17.108], [-15.041, 11.875, 17.262], [-15.186, 9.115, 16.606], [-12.328, 15.89, 16.913], [-17.529, 13.701, 17.171], [-17.57, 10.614, 16.869], [-14.432, 17.76, 16.399], [-7.635, 12.276, 17.198], [-20.117, 9.476, 16.746], [-17.107, 16.799, 16.608], [-9.062, 15.828, 19.284], [-9.327, 12.686, 19.379], [-9.397, 9.689, 19.27], [-6.49, 16.952, 19.203], [-11.58, 14.603, 19.387], [-11.804, 11.445, 19.351], [-11.924, 8.56, 19.046], [-13.949, 16.332, 19.238], [-14.175, 13.385, 19.426], [-14.303, 10.279, 19.347], [-11.404, 17.503, 19.104], [-16.551, 15.186, 19.343], [-16.754, 12.151, 19.375], [-16.811, 9.12, 19.172], [-19.133, 13.983, 19.381], [-19.175, 10.837, 19.358], [-16.246, 18.039, 19.093], [-8.256, 17.149, 21.639], [-8.437, 14.188, 21.639], [-8.618, 11.228, 21.639], [-8.799, 8.267, 21.639], [-10.788, 15.965, 21.639], [-10.969, 13.004, 21.639], [-11.15, 10.043, 21.639], [-13.14, 17.741, 21.639], [-13.32, 14.78, 21.639], [-13.501, 11.82, 21.639], [-13.682, 8.859, 21.639], [-15.672, 16.557, 21.639], [-15.853, 13.596, 21.639], [-16.034, 10.635, 21.639], [-18.204, 15.373, 21.639], [-18.385, 12.412, 21.639], [-18.566, 9.451, 21.639], [-10.065, 14.386, 23.992], [-10.246, 11.425, 23.992], [-10.427, 8.464, 23.992], [-7.533, 15.57, 23.992], [-12.597, 13.201, 23.992], [-12.778, 10.241, 23.992], [-9.884, 17.346, 23.992], [-14.948, 14.978, 23.992], [-15.129, 12.017, 23.992], [-15.31, 9.056, 23.992], [-12.416, 16.162, 23.992], [-17.48, 13.794, 23.992], [-17.661, 10.833, 23.992], [-14.767, 17.939, 23.992], [-7.714, 12.609, 23.992], [-20.193, 9.648, 23.992], [-17.3, 16.754, 23.992]]}, "run_times": ["search of a film's placings with PET-MAD (196 atoms): 112 s on 16 vCPUs (Intel Xeon).", "r²SCAN+rVV10 relaxation of a slab, 5 runs (68 to 196 atoms): 97 to 634 s each on 16 vCPUs (AMD EPYC).", "r²SCAN+rVV10 levels of a slab (196 atoms): 175 s on 16 vCPUs (Intel Xeon)."]}